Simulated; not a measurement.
{"formula": "Sc3TiCu4", "space_group": "P4/mmm", "property": "Bader charges", "method": {"name": "r²SCAN, with Bader's analysis of the density", "program": "our DFT code", "known_error": "In our tests on over 100 crystals, our DFT code's and VASP's mean charges of an element differed by 0.01 e in the median, and by about 0.3 e at most, in perchlorates, where our DFT code's match a calculation with all the electrons."}, "notes": ["Sites are numbered by element in the order of the structure's list, and are given only where an element's atoms differ by 0.05 e or more.", "A Bader charge is not an oxidation state: in a salt it's usually smaller, and in an alloy it also counts how the atoms share the space.", "Our own script averages the atoms' charges, and gives any maximum of the density on a bond between two like atoms of a non-metal or metalloid to those atoms.", "Electrons between the atoms, as in an electride, count as an atom's unless the density has a maximum there.", "The remaining notes are on the crystal's structure and ground state.", "r²SCAN can give a metal moments that are too large, or that the real one lacks, and can choose the wrong order."], "values": {"mean_charges_e": {"Sc": 1.49, "Ti": 1.2, "Cu": -1.42}, "charges_of_unlike_sites_e": {"Cu1": -1.5, "Cu2": -1.33}, "mean_basin_volumes_Å3": {"Sc": 11.5, "Ti": 11.7, "Cu": 21.0}}, "structure": {"cell": {"a": 3.19, "c": 12.793}, "sites": [["Sc", "1a", 0, 0, 0], ["Sc", "2g", 0, 0, 0.2572], ["Ti", "1b", 0, 0, 0.5], ["Cu", "2h", 0.5, 0.5, 0.1273], ["Cu", "2h", 0.5, 0.5, 0.3896]], "relaxed_in": "r²SCAN", "starting_structure": "a calculated one from the Alexandria database"}, "ground_state": {"method": "r²SCAN", "program": "our DFT code", "energy_above_hull_meV_per_atom": 29, "magnetic_order": "antiferromagnetic"}, "run_times": {"this_property": ["Our DFT code, r²SCAN single point with Bader charges (16 atoms, 338 k-points, spin-polarised): 39 s on 16 vCPUs (AMD EPYC)."]}}